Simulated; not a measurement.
{"formula": "U2O(PO4)2", "space_group": "Cmce", "property": "orbital make-up of the electronic states", "method": {"name": "r²SCAN+U (U = 1 eV on uranium), with Löwdin's projections of the states", "program": "dft", "known_error": "We haven't tested it with a U on an f shell, and without a U another choice of orbitals often changes a share by 10 to 60% of itself, and typically moves a centre by 0.1 eV, or by 0.3 for an early metal's d and 0.7 for a metal's p."}, "notes": ["The DFT code projects the states on free atoms' orbitals, made orthogonal by Löwdin's method, and our own script averages over energy, so counts and shares are approximate.", "A shell's centre is the mean energy of the middle 80% of its filled states, over all its element's atoms, and its marks are the means around their 10% and 90% points. Its count includes its share of the bonds, so a formally empty shell has one too.", "What a shell has below the lowest energy that is counted, as in the 2s bands of N, O and F, is left out, so its count can be short.", "Energies are from the valence-band top, and states are counted down to −12 eV. A shell may have gaps between its marks, so its centre is a mean and needn't be a level. Weight in a distant band can pull a mark far out, and the centre too.", "The U lowers the filled states of the shell that it acts on and raises the empty ones, so these figures depend on its size.", "In reality the 5f states of U are much changed by spin–orbit coupling and by correlation, which are left out, so their figures are only a rough guide.", "The shares of the highest filled and the lowest empty state are means over any states that are degenerate with them. Those within 0.3 eV can differ, since a flatter band nearby can outweigh that state.", "The rest of the states lies in shells that aren't named, such as most elements' outer s, or in no orbital, as between the atoms. Most metals' empty p shells aren't projected on, so their neighbours' counts and shares take in part of that weight.", "The d shell of U is wide enough to take in part of the neighbours' states, so its weight in the filled states can be too high.", "The remaining notes are on the crystal's structure and ground state.", "The ground state's moments on uranium are the spins alone, without the orbital moments that spin–orbit coupling brings. The real moments on uranium, and their order, may be quite different, or they may vanish.", "In our tests on UO₂, CeO₂ and CeF₃, the gap in r²SCAN+U was about 1 to 3 eV too narrow (against the measured gaps in Chen and Kaltsoyannis, J. Phys. Chem. C 126, 11426, 2022; Lukens et al., Chemical Science, 2023; and Itoh et al., Journal of Luminescence, 2009).", "With spin–orbit coupling a gap in r²SCAN+U is usually too narrow, so it needn't be nearer the real one than the gap without.", "r²SCAN+U can choose the wrong magnetic order, or give one to a crystal that really has none."], "caution": "The crystal's structure or ground state is in some doubt; see the notes after the results.", "values": {"filled_shells": {"U 6d": {"electrons_per_atom": 1.4, "centre_eV": -5.25, "lower_mark_eV": -8.3, "upper_mark_eV": -3.3}, "U 5f": {"electrons_per_atom": 2.7, "centre_eV": -0.92, "lower_mark_eV": -4.5, "upper_mark_eV": 0.0}, "P 3p": {"electrons_per_atom": 1.0, "centre_eV": -6.97, "lower_mark_eV": -7.6, "upper_mark_eV": -4.7}, "O 2p": {"electrons_per_atom": 4.8, "centre_eV": -4.5, "lower_mark_eV": -7.7, "upper_mark_eV": -2.6}}, "shares_within_0.3_eV_of_the_valence_band_top_percent": {"U 5f": 94, "O 2p": 5, "the rest": 1}, "shares_within_0.3_eV_of_the_conduction_band_bottom_percent": {"U 5f": 90, "O 2p": 5, "U 6d": 1, "the rest": 3}, "shares_of_the_highest_filled_state_percent": {"U 5f": 91, "O 2p": 7, "U 6d": 1, "the rest": 1}, "shares_of_the_lowest_empty_state_percent": {"U 5f": 86, "O 2p": 5, "U 6d": 1, "P 3p": 1, "the rest": 7}}, "structure": {"cell": {"a": 7.117, "b": 9.054, "c": 12.75}, "sites": [["U", "8f", 0, 0.2082, 0.0698], ["P", "8f", 0, 0.1092, 0.3575], ["O", "4a", 0, 0, 0], ["O", "8f", 0, 0.0576, 0.6231], ["O", "8f", 0, 0.1407, 0.2412], ["O", "16g", 0.1689, 0.1827, 0.4147]], "relaxed_in": "r²SCAN+U (U = 1 eV on uranium)", "starting_structure": "a calculated one from the Materials Project"}, "ground_state": {"method": "r²SCAN+U", "program": "dft", "energy_above_hull_meV_per_atom": 0, "magnetic_order": "antiferromagnetic"}, "notes_on_the_results": {"notes": ["The remaining notes are on the crystal's structure and ground state.", "The electrons with a U may settle in several states, and this is the lowest that a search found in this cell."]}, "run_times": {"this_property": ["r²SCAN+U single point with density of states (26 atoms, 75 k-points, 500-point k-mesh for the density of states, spin-polarised): 3.0 min on 16 vCPUs (AMD EPYC)."]}}